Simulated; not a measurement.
{"formula": "CsReO4", "space_group": "I4_1/amd", "property": "phonon spectrum", "method": {"name": "harmonic phonons by finite displacements in r²SCAN", "program": "Our DFT code for the forces and phonopy 4.13 for the interpolation, with our own scripts for the force constants and sums", "known_error": "In our tests of r²SCAN, 11 of 136 crystals with a measured structure had an imaginary mode, and in 7 crystals whose lowest mode was at 20i to 73i cm⁻¹, VASP's lay within 9 cm⁻¹ of it."}, "notes": ["The force constants are from frozen waves at 4 distinct wavevectors, on a superlattice that is at least 11 Å across.", "The LO–TO splitting is from Born charges and ε∞ found by perturbation theory in our DFT code with r²SCAN.", "The zone's boundary is listed only where a wave doubles the cell.", "The dispersion's lines are in the reciprocal axes of the conventional cell, and run from Γ up to the wave that doubles the primitive cell. A point with * is interpolated, which is least sure for the lowest branches, and can make a real mode imaginary. At ζ = 0 the longitudinal modes have their shift for that direction.", "A negative frequency is an imaginary one.", "Wavevectors q are in the reciprocal axes of the conventional cell.", "The values leave out spin–orbit coupling.", "The remaining notes are on the crystal's structure and ground state.", "A real form can lie above another if it is made at high pressure or temperature. DFT can also misrank two forms, as r²SCAN puts rutile above anatase, and hcp Co above bcc.", "The gap in r²SCAN is typically 20 to 30% too narrow, by our tests."], "caution": "Some of these results are doubtful; see the notes after them.", "values": {"has_imaginary_modes": true, "most_imaginary_frequency_cm-1": -49, "most_imaginary_at": "Γ", "highest_frequency_cm-1": 1005, "optical_frequencies_at_gamma_cm-1": [-49, -40, -40, 30, 30, 35, 47, 47, 56, 56, 67, 67, 77, 82, 87, 324, 324, 325, 331, 338, 339, 339, 342, 342, 346, 916, 916, 931, 931, 933, 951, 1005, 1005], "frequencies_at_zone_boundary_cm-1": {"q = (0, 0, 1)": [-48, -48, 18, 18, 35, 35, 46, 46, 50, 50, 50, 50, 54, 54, 70, 70, 78, 78, 323, 323, 337, 337, 337, 337, 340, 340, 342, 342, 916, 916, 931, 931, 963, 963, 1005, 1005], "q = (1/2, 0, 1/2)": [-40, -37, 25, 30, 33, 33, 46, 49, 50, 52, 58, 61, 65, 66, 75, 79, 82, 90, 319, 323, 332, 332, 333, 334, 338, 341, 343, 345, 923, 924, 932, 933, 940, 972, 1004, 1004], "q = (1/2, 1/2, 0)": [18, 18, 30, 30, 43, 43, 49, 49, 55, 55, 58, 58, 76, 76, 78, 78, 87, 87, 317, 317, 327, 327, 336, 336, 338, 338, 345, 345, 925, 925, 942, 942, 949, 949, 1003, 1003]}, "dispersion_cm-1": {"(ζ, 0, 0)": {"ζ = 0": [-49, -40, -40, 0, 0, 0, 30, 31, 35, 47, 47, 56, 67, 67, 77, 81, 82, 87, 324, 325, 330, 331, 338, 339, 339, 342, 342, 346, 916, 916, 931, 933, 951, 970, 1005, 1005], "ζ = 1/2*": [-48, -23, 23, 34, 35, 41, 42, 44, 49, 54, 54, 62, 62, 66, 74, 80, 84, 91, 319, 323, 330, 333, 333, 335, 337, 341, 342, 345, 923, 924, 931, 936, 938, 972, 1004, 1004], "ζ = 2/3*": [-49, 7, 28, 38, 38, 41, 41, 45, 51, 51, 54, 55, 63, 64, 70, 74, 77, 88, 321, 323, 332, 334, 336, 336, 338, 339, 343, 343, 919, 928, 928, 933, 944, 971, 1004, 1005], "ζ = 1": [-48, -48, 18, 18, 35, 35, 46, 46, 50, 50, 50, 50, 54, 54, 70, 70, 78, 78, 323, 323, 337, 337, 337, 337, 340, 340, 342, 342, 916, 916, 931, 931, 963, 963, 1005, 1005]}, "(ζ, ζ, 0)": {"ζ = 0": [-49, -40, -40, 0, 0, 0, 30, 31, 35, 47, 47, 56, 67, 67, 77, 81, 82, 87, 324, 325, 330, 331, 338, 339, 339, 342, 342, 346, 916, 916, 931, 933, 951, 970, 1005, 1005], "ζ = 1/4*": [-37, 9, 14, 23, 34, 37, 39, 42, 48, 56, 59, 59, 62, 69, 70, 79, 81, 90, 320, 323, 328, 332, 335, 337, 337, 338, 340, 349, 917, 928, 931, 937, 947, 964, 1004, 1004], "ζ = 1/2": [18, 18, 30, 30, 43, 43, 49, 49, 55, 55, 58, 58, 76, 76, 78, 78, 87, 87, 317, 317, 327, 327, 336, 336, 338, 338, 345, 345, 925, 925, 942, 942, 949, 949, 1003, 1003]}, "(0, 0, ζ)": {"ζ = 0": [-49, -40, -40, 0, 0, 0, 30, 30, 35, 47, 47, 56, 56, 67, 67, 82, 87, 96, 324, 324, 331, 333, 338, 339, 339, 342, 342, 346, 916, 916, 931, 931, 951, 972, 1005, 1005], "ζ = 1/2*": [-44, -44, -31, 13, 13, 32, 34, 34, 45, 45, 46, 55, 55, 68, 68, 78, 78, 91, 324, 324, 333, 334, 339, 339, 339, 340, 341, 345, 916, 916, 931, 931, 955, 970, 1005, 1005], "ζ = 1": [-48, -48, 18, 18, 35, 35, 46, 46, 50, 50, 50, 50, 54, 54, 70, 70, 78, 78, 323, 323, 337, 337, 337, 337, 340, 340, 342, 342, 916, 916, 931, 931, 963, 963, 1005, 1005]}}, "density_of_states": {"bin_width_cm-1": 100, "percent_of_modes": [46, 0, 0, 28, 0, 0, 0, 0, 0, 17, 6], "percent_imaginary": 4.2}, "mean_frequency_cm-1": null, "zero_point_energy_meV_per_atom": null, "vibrational_entropy_J_per_K_mol_atoms": null, "isochoric_heat_capacity_J_per_K_mol_atoms": null}, "structure": {"origin_choice": 2, "cell": {"a": 5.912, "c": 14.749}, "sites": [["Cs", "4a", 0, 0.75, 0.125], ["Re", "4b", 0, 0.25, 0.375], ["O", "16h", 0, 0.0101, 0.3079]], "relaxed_in": "r²SCAN", "starting_structure": "a calculated one from the Materials Project"}, "ground_state": {"method": "r²SCAN", "program": "our DFT code", "energy_above_hull_meV_per_atom": 10, "magnetic_order": "none"}, "notes_on_the_results": {"notes": ["There are imaginary modes at 3 of the 4 wavevectors that were calculated. The lowest calculated mode is 49i cm⁻¹ at Γ. It has 100% of its kinetic energy on O, and moves the atoms mostly perpendicular to c. O moves furthest. So the crystal would distort at 0 K, unless zero-point motion prevents it. Heat can make such a structure stable, which harmonic phonons can't show.", "The optical frequencies at Γ are without the shift of the longitudinal modes, which takes none above the highest.", "The sums over the modes don't count as values, since they need every mode to be real. With every imaginary mode, which is 4.2% of all, taken as a real one of the same size, the sums over the zone give a mean frequency of 331 cm⁻¹, a zero-point energy of 61.5 meV per atom, and at 298 K an entropy of 35.8 and a heat capacity of 19.2 J/(K·mol of atoms). The lowest gap in the spectrum runs from 96 to 317 cm⁻¹.", "The remaining notes are on the crystal's structure and ground state.", "The crystal lies 10 meV per atom above another structure of this formula, one from the Materials Project in space group Pnma."]}, "run_times": {"this_property": ["Our DFT code, r²SCAN single point, 9 runs (12 atoms, 4×4×4 k-mesh): 11 to 21 s each on 4 vCPUs (AMD EPYC), summing to 3.0 min.", "Our DFT code, r²SCAN single point, 19 runs (24 atoms, 32 k-points): 9 to 17 s each on 16 vCPUs (AMD EPYC), summing to 3.7 min.", "Our DFT code, r²SCAN DFPT permittivity and Born charges with their ground state (12 atoms, 32 k-points, further k-points of its own for the field's response): 14 s on 4 vCPUs (Intel Xeon 6975P-C).", "phonopy, phonon spectrum and thermal properties from given force constants (12 atoms): 4 s on 4 vCPUs (AMD EPYC).", "phonopy, phonon density of states from given force constants (12 atoms): 3 s on 4 vCPUs (AMD EPYC).", "phonopy, phonon dispersion from given force constants (12 atoms): 2 s on 4 vCPUs (AMD EPYC).", "Together these used 73 vCPU-minutes."]}}